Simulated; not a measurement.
{"material": "amorphous SiO₂/largely crystalline HfO₂ with an oxide layer of 75% Gd and 25% Be", "family": "dipole layers between amorphous silica and largely crystalline hafnia", "design": {"dopant": "Be", "codopant": "Gd", "share": 75}, "added_cations_1e14_per_cm2": {"Be": 1.81, "Gd": 5.44}, "method": "Learned potentials made this structure. NEP89 quenched the two films, and PET-MAD relaxed them, and then, with every mass set to 25 u, melted the middle of the stack at 5000 K, held it at 3200 K for 4.5 ps, cooled it to 1400 K in 9 ps and then to 100 K, and relaxed it. r²SCAN in VASP at 420 eV (PAW, Γ point, dipole correction) then relaxed it for up to 12 steps, towards 0.12 eV/Å. Atoms tagged 0 stayed where the potentials put them, and those tagged 2 moved as one body. A threshold shift is the vacuum step of a blank, which is the same stack with a layer of HfO₂, less this stack's. The learned potential is poor for open 4f shells, so it melted Y in place of Gd, and only the DFT relaxation tells the two apart. There Gd is trivalent, with its 4f electrons held in the core, so their levels are left out of the gap. Our DFT code has no PAW file of Eu, Gd or Yb with 4f in the core, so VASP calculated these cells. The undoped ones are our DFT code's.", "check_against_measurements": "This method missed its check: for six elements, differences between mean shifts were 0.32 V off, where 0.25 was allowed and predicting no change gives 0.44. That supports a large change's direction, and not its size. The other quantities are unchecked. No measured shift was compared for Be. Measured with Gd alone, in other stacks: about −0.35 V from a cap of unknown dose, though +0.11 V without the gate's silicon overlayer (Caraveo-Frescas et al., Applied Physics Letters, 2012).", "limits": "There is no silicon channel, gate metal or fixed charge, and the layer was put at the interface by hand. The potentials have no explicit long-range electrostatics. PET-MAD's energies favour large dipoles more than r²SCAN's do, so it probably exaggerates differences between layers. The slab's free faces can set its gap. The melt's height is fixed by an assumed volume for each oxide, which the added thickness mostly repeats.", "note": "This is one small glass. Its step scatters from glass to glass by 0.6 to 1.2 V, depending on the layer, so only the mean of many is a prediction. A state's shares are of its weight inside VASP's PAW spheres, and another division would give other shares.", "zero_of_the_shifts": "The blank only adds HfO₂ to HfO₂, which should shift nothing, yet its vacuum step lies 0.26 ± 0.05 V from that of the stack with no layer, for an unknown cause. So the zero of these shifts is unsure by about that much, and those from the blank were mostly more negative than the measured ones.", "threshold_shift_of_all_cells_V": {"mean": -0.339, "standard_error": 0.062, "cells": 125, "mean_from_the_stack_with_no_layer": -0.072}, "r2SCAN": {"vacuum_step_hafnia_less_silica_eV": 1.075, "slab_gap_eV": 3.079, "highest_filled_state_shares": {"O": 0.94, "Si": 0.0, "Hf": 0.06, "Gd": 0.0, "Be": 0.0}, "lowest_empty_state_shares": {"O": 0.53, "Si": 0.37, "Hf": 0.02, "Gd": 0.08, "Be": 0.0}, "threshold_shift_V": -1.871, "largest_force_left_eV_per_angstrom": 0.171, "dopants": {"Be": {"effective_coordination_number": 3.27, "oxygen_bond_angstrom": 1.566, "share_of_its_oxygens_on_Si": 0.29, "share_of_its_oxygens_on_Hf": 0.71}, "Gd": {"effective_coordination_number": 5.18, "oxygen_bond_angstrom": 2.28, "share_of_its_oxygens_on_Si": 0.32, "share_of_its_oxygens_on_Hf": 0.72}}, "Si_O_Si_bridges": 44, "oxygens_on_one_Si": 8, "O_O_bonds": 0}, "structure_from_the_learned_potentials": {"cell_angstrom": [10.5, 10.5, 29.0], "elements": "O Si O O Si O O O Si O O O Si Si O O Si O O Si Si Si O O O O O O O Si Si O O Si O Si Si O Si O O O O O O O Si O O Si O Si O Si O Si O O O Si O O O Si O O Si Si O O O O O O Hf O O Hf O Hf O Hf O O Hf O O O O O O Hf O O Hf Hf O O Hf O Hf O O O O O O Hf Hf Hf O Hf O Hf Hf O Hf O O O O Hf O O O Hf Hf O O Hf O O O Hf O O Hf O O O Hf O O O Gd O O Be Be O O O O Gd Gd O Gd O Gd O Gd O O", "tags": "1110100111100111100000000110110111001101000010001111101001101001000010112221222212112121221121211111221121111122211211221122122112221211122212211111111111111111111", "positions_angstrom": [[2.439, 9.732, 11.24], [9.52, 9.823, 12.221], [5.991, 6.206, 9.274], [5.727, 4.44, 7.485], [2.789, 8.147, 11.163], [9.86, 3.636, 6.085], [4.069, 10.345, 7.824], [8.229, 9.003, 12.825], [2.12, 0.763, 10.973], [6.72, 3.85, 9.852], [6.291, 7.245, 12.935], [3.89, 1.062, 5.481], [5.192, 7.603, 6.269], [5.974, 2.631, 10.569], [0.724, 5.02, 10.339], [3.21, 5.712, 9.279], [1.614, 6.089, 9.457], [2.062, 2.992, 5.834], [9.553, 6.292, 6.243], [6.739, 4.906, 8.642], [4.602, 10.347, 6.278], [10.162, 10.208, 6.711], [0.714, 2.523, 8.021], [4.682, 3.587, 5.397], [3.867, 2.398, 7.74], [5.77, 9.701, 12.245], [2.446, 1.676, 12.334], [0.279, 1.008, 5.914], [8.941, 2.077, 9.656], [8.491, 8.673, 9.565], [3.622, 2.554, 6.12], [1.578, 7.477, 10.309], [5.878, 4.325, 17.836], [6.856, 8.504, 12.074], [6.201, 0.14, 6.446], [4.479, 6.776, 9.113], [5.355, 10.383, 13.699], [0.695, 1.279, 10.414], [4.22, 1.172, 8.766], [3.147, 1.274, 9.901], [7.399, 4.626, 5.509], [4.439, 8.884, 5.571], [8.222, 4.952, 7.956], [5.248, 6.187, 5.474], [5.639, 1.454, 9.506], [1.017, 6.368, 7.95], [5.783, 4.693, 5.892], [9.318, 7.638, 8.579], [1.029, 3.833, 12.73], [0.057, 4.702, 11.828], [4.664, 3.081, 11.403], [3.909, 2.536, 12.736], [0.306, 9.405, 13.044], [8.778, 4.847, 6.409], [7.358, 8.059, 10.592], [7.301, 9.563, 6.949], [8.658, 9.953, 6.17], [9.223, 3.681, 11.699], [2.841, 7.531, 12.658], [10.303, 7.266, 7.334], [7.131, 2.127, 11.633], [10.142, 0.188, 8.265], [4.367, 7.405, 7.64], [8.733, 2.206, 11.256], [7.586, 9.566, 8.551], [0.325, 8.695, 6.681], [10.347, 1.604, 9.032], [0.586, 2.57, 6.406], [10.054, 6.017, 12.628], [6.732, 8.081, 6.546], [9.468, 9.484, 10.6], [4.176, 7.871, 10.309], [8.935, 9.413, 21.589], [5.435, 6.69, 21.788], [1.936, 8.165, 23.174], [9.531, 8.319, 18.377], [3.677, 1.769, 23.597], [0.182, 0.328, 22.067], [5.428, 4.161, 21.591], [0.182, 5.577, 22.074], [2.923, 2.671, 18.827], [5.438, 8.164, 23.178], [0.916, 1.042, 17.293], [8.742, 0.723, 17.938], [7.183, 0.326, 22.075], [3.542, 5.398, 19.877], [7.181, 1.766, 23.603], [5.534, 0.857, 17.937], [0.185, 9.46, 23.541], [1.933, 6.69, 21.786], [0.272, 5.149, 19.773], [9.072, 9.898, 19.378], [1.932, 1.441, 21.782], [7.173, 10.323, 19.964], [8.929, 2.913, 23.178], [2.017, 4.604, 18.842], [2.907, 10.094, 17.725], [1.985, 8.552, 15.685], [7.195, 0.456, 16.645], [3.457, 2.043, 16.0], [1.93, 2.912, 23.175], [7.188, 9.46, 23.551], [6.628, 0.176, 14.626], [6.946, 4.374, 14.224], [3.685, 7.02, 23.597], [4.209, 6.96, 16.376], [3.712, 0.306, 20.013], [5.313, 9.895, 19.373], [9.853, 2.292, 16.817], [2.212, 3.69, 15.453], [0.182, 1.766, 23.599], [3.683, 5.577, 22.072], [8.934, 6.691, 21.787], [2.97, 8.112, 17.415], [2.013, 0.885, 19.02], [8.932, 1.443, 21.785], [7.369, 4.467, 16.404], [8.814, 1.101, 15.508], [3.687, 9.463, 23.549], [0.186, 7.018, 23.602], [1.119, 2.07, 14.679], [8.472, 7.568, 16.823], [5.44, 9.411, 21.592], [5.433, 1.439, 21.789], [7.254, 5.667, 20.007], [8.936, 8.164, 23.175], [7.182, 5.576, 22.076], [3.433, 4.422, 16.98], [2.286, 5.737, 15.044], [3.682, 0.327, 22.072], [7.173, 4.209, 23.552], [1.939, 9.412, 21.588], [7.046, 6.42, 15.776], [5.429, 2.914, 23.177], [7.113, 9.037, 17.143], [0.264, 0.351, 19.918], [4.697, 2.703, 17.402], [8.924, 4.163, 21.594], [7.187, 7.016, 23.603], [1.93, 4.161, 21.592], [8.874, 4.713, 19.388], [0.175, 4.208, 23.548], [3.678, 4.212, 23.549], [2.069, 6.403, 17.776], [5.363, 6.042, 19.089], [8.531, 5.761, 17.684], [9.486, 7.369, 15.14], [3.028, 5.855, 16.463], [1.265, 2.455, 13.221], [9.013, 3.667, 15.495], [9.257, 1.02, 12.28], [3.497, 3.624, 13.777], [6.439, 2.491, 16.132], [4.372, 7.267, 14.237], [2.167, 0.276, 15.644], [0.909, 3.742, 17.094], [0.887, 7.437, 14.079], [8.617, 3.249, 18.133], [8.059, 6.15, 13.804], [4.856, 1.381, 13.317], [7.615, 2.323, 14.151], [4.624, 8.137, 18.78], [4.253, 9.484, 14.443]]}, "structure_after_r2SCAN": {"cell_angstrom": [10.5, 10.5, 29.0], "elements": "O Si O O Si O O O Si O O O Si Si O O Si O O Si Si Si O O O O O O O Si Si O O Si O Si Si O Si O O O O O O O Si O O Si O Si O Si O Si O O O Si O O O Si O O Si Si O O O O O O Hf O O Hf O Hf O Hf O O Hf O O O O O O Hf O O Hf Hf O O Hf O Hf O O O O O O Hf Hf Hf O Hf O Hf Hf O Hf O O O O Hf O O O Hf Hf O O Hf O O O Hf O O Hf O O O Hf O O O Gd O O Be Be O O O O Gd Gd O Gd O Gd O Gd O O", "tags": "1110100111100111100000000110110111001101000010001111101001101001000010112221222212112121221121211111221121111122211211221122122112221211122212211111111111111111111", "positions_angstrom": [[2.442, 9.727, 11.175], [9.569, 9.797, 12.211], [5.993, 6.206, 9.262], [5.727, 4.44, 7.485], [2.795, 8.149, 11.137], [9.86, 3.636, 6.085], [4.069, 10.345, 7.824], [8.296, 8.938, 12.805], [2.13, 0.765, 10.975], [6.736, 3.841, 9.83], [6.275, 7.295, 12.944], [3.89, 1.062, 5.481], [5.192, 7.603, 6.269], [6.0, 2.61, 10.537], [0.69, 5.016, 10.276], [3.218, 5.703, 9.266], [1.617, 6.076, 9.448], [2.062, 2.992, 5.834], [9.553, 6.292, 6.243], [6.739, 4.906, 8.642], [4.602, 10.347, 6.278], [10.162, 10.208, 6.711], [0.714, 2.523, 8.021], [4.682, 3.587, 5.397], [3.867, 2.398, 7.74], [5.886, 9.777, 12.195], [2.536, 1.608, 12.35], [0.279, 1.008, 5.914], [8.936, 2.072, 9.624], [8.498, 8.67, 9.568], [3.622, 2.554, 6.12], [1.587, 7.465, 10.289], [6.144, 4.249, 17.771], [6.889, 8.511, 12.066], [6.201, 0.14, 6.446], [4.479, 6.776, 9.113], [5.483, 10.439, 13.662], [0.707, 1.289, 10.408], [4.22, 1.172, 8.766], [3.144, 1.282, 9.888], [7.399, 4.626, 5.509], [4.439, 8.884, 5.571], [8.222, 4.952, 7.956], [5.248, 6.187, 5.474], [5.658, 1.444, 9.461], [1.017, 6.368, 7.95], [5.783, 4.693, 5.892], [9.318, 7.638, 8.579], [1.076, 3.744, 12.556], [0.065, 4.667, 11.78], [4.678, 3.074, 11.334], [3.98, 2.514, 12.688], [0.377, 9.394, 13.003], [8.778, 4.847, 6.409], [7.375, 8.04, 10.583], [7.301, 9.563, 6.949], [8.658, 9.953, 6.17], [9.214, 3.664, 11.667], [2.869, 7.538, 12.62], [10.303, 7.266, 7.334], [7.148, 2.098, 11.583], [10.142, 0.188, 8.265], [4.367, 7.405, 7.64], [8.749, 2.181, 11.231], [7.586, 9.566, 8.551], [0.325, 8.695, 6.681], [10.347, 1.604, 9.032], [0.586, 2.57, 6.406], [10.116, 5.976, 12.612], [6.732, 8.081, 6.546], [9.495, 9.47, 10.581], [4.185, 7.884, 10.282], [9.237, 9.369, 21.416], [5.738, 6.646, 21.615], [2.239, 8.12, 23.001], [9.842, 8.329, 18.256], [3.98, 1.724, 23.425], [0.485, 0.284, 21.895], [5.731, 4.117, 21.418], [0.485, 5.533, 21.902], [3.196, 2.624, 18.755], [5.74, 8.12, 23.006], [1.175, 1.049, 17.227], [9.021, 0.721, 17.811], [7.486, 0.282, 21.902], [3.855, 5.37, 19.755], [7.484, 1.722, 23.43], [5.774, 0.842, 17.857], [0.488, 9.415, 23.368], [2.236, 6.646, 21.613], [0.542, 5.118, 19.691], [9.346, 9.895, 19.256], [2.234, 1.396, 21.609], [7.472, 10.358, 19.825], [9.232, 2.869, 23.006], [2.3, 4.552, 18.847], [3.09, 10.049, 17.611], [2.302, 8.426, 15.603], [7.432, 0.446, 16.601], [3.709, 2.035, 15.944], [2.232, 2.868, 23.002], [7.491, 9.416, 23.378], [6.75, 0.138, 14.615], [7.08, 4.399, 14.284], [3.987, 6.976, 23.425], [4.412, 6.924, 16.461], [4.011, 0.265, 19.852], [5.628, 9.857, 19.266], [10.114, 2.238, 16.668], [2.451, 3.661, 15.519], [0.484, 1.721, 23.426], [3.986, 5.533, 21.9], [9.237, 6.646, 21.614], [3.148, 8.063, 17.483], [2.291, 0.846, 18.938], [9.235, 1.399, 21.613], [7.648, 4.421, 16.387], [9.015, 1.05, 15.391], [3.99, 9.418, 23.376], [0.489, 6.974, 23.429], [1.256, 2.124, 14.716], [8.662, 7.554, 16.832], [5.743, 9.367, 21.42], [5.736, 1.395, 21.616], [7.567, 5.641, 19.844], [9.239, 8.12, 23.003], [7.485, 5.531, 21.903], [3.685, 4.401, 16.98], [2.517, 5.707, 15.054], [3.985, 0.282, 21.899], [7.475, 4.164, 23.38], [2.242, 9.367, 21.415], [7.221, 6.409, 15.861], [5.732, 2.87, 23.004], [7.309, 9.043, 17.25], [0.534, 0.322, 19.777], [4.95, 2.667, 17.37], [9.226, 4.119, 21.422], [7.49, 6.972, 23.43], [2.232, 4.117, 21.419], [9.17, 4.655, 19.271], [0.478, 4.164, 23.376], [3.981, 4.167, 23.376], [2.247, 6.341, 17.76], [5.658, 6.067, 18.918], [8.88, 5.727, 17.578], [9.577, 7.448, 15.103], [3.23, 5.831, 16.502], [1.433, 2.516, 13.268], [9.232, 3.63, 15.372], [9.259, 0.977, 12.232], [3.48, 3.595, 13.692], [6.7, 2.437, 16.1], [4.35, 7.324, 14.316], [2.401, 0.225, 15.553], [1.135, 3.716, 17.084], [0.995, 7.381, 14.09], [8.872, 3.231, 17.978], [8.098, 6.224, 13.8], [5.019, 1.45, 13.282], [7.762, 2.325, 14.095], [4.792, 8.151, 18.744], [4.313, 9.592, 14.351]]}, "run_times": ["melt and quench of 2 cells with the learned potential PET-MAD, 64 runs (163 atoms): 2,070 to 7,181 s each on 4 vCPUs (AMD EPYC, Intel Xeon).", "r²SCAN relaxation in VASP, 127 runs (163 atoms): 736 to 7,932 s each on 16 vCPUs (AMD EPYC, Intel Xeon).", "HSE06 single point in VASP, 4 runs (163 atoms): 1,262 to 3,246 s each on 16 vCPUs (AMD EPYC)."]}